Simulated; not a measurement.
{"formula": "Ce2Pd2Cd", "space_group": "P4/mbm", "property": "Bader charges", "method": {"name": "r²SCAN, with Bader's analysis of the density", "program": "our DFT code", "known_error": "In our tests on over 100 crystals, our DFT code's and VASP's mean charges of an element differed by 0.01 e in the median, and by about 0.3 e at most, in perchlorates, where our DFT code's match a calculation with all the electrons."}, "notes": ["A Bader charge is not an oxidation state: in a salt it's usually smaller, and in an alloy it also counts how the atoms share the space.", "Our own script averages the atoms' charges, and gives any maximum of the density on a bond between two like atoms of a non-metal or metalloid to those atoms.", "Electrons between the atoms, as in an electride, count as an atom's unless the density has a maximum there.", "The remaining notes are on the crystal's structure and ground state.", "r²SCAN leaves the 4f electron of trivalent Ce at the Fermi level, which can make an insulator a metal. A partly filled 4f shell has several states in r²SCAN, and a calculation can end in one that is up to 0.1 eV per atom above the lowest.", "r²SCAN can give a metal moments that are too large, or that the real one lacks, and can choose the wrong order."], "caution": "The crystal's structure or ground state is in some doubt; see the notes after the results.", "structure": {"cell": {"a": 7.815, "c": 3.902}, "sites": [["Ce", "4g", 0.1749, 0.6749, 0], ["Pd", "4h", 0.3713, 0.8713, 0.5], ["Cd", "2b", 0, 0, 0.5]], "relaxed_in": "r²SCAN", "starting_structure": "a calculated one from the Materials Project"}, "values": {"mean_charges_e": {"Ce": 1.41, "Pd": -1.18, "Cd": -0.47}, "mean_basin_volumes_Å3": {"Ce": 21.7, "Pd": 24.5, "Cd": 26.9}}, "ground_state": {"method": "r²SCAN", "program": "our DFT code", "energy_above_hull_meV_per_atom": 0, "magnetic_order": "antiferromagnetic", "kind_of_order_is_decided_in_this_method": false}, "notes_on_the_results": {"notes": ["The remaining notes are on the crystal's structure and ground state.", "The magnetic order is undecided, since the lowest states are too close to rank with confidence.", "A distortion to a lower symmetry strains the crystal by up to 0.3%, which is averaged out in the structure that is given."]}, "run_times": {"this_property": ["Our DFT code, r²SCAN single point with Bader charges, with its SCF unconverged (20 atoms, 200 k-points, spin-polarised): 18 min on 16 vCPUs (AMD EPYC).", "Our DFT code, r²SCAN single point with Bader charges (20 atoms, 200 k-points, spin-polarised): 25 min on 32 vCPUs (AMD EPYC).", "Together these used 18 vCPU-hours."]}}